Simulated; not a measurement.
{"formula": "Ca2ZnP2", "space_group": "Cmc2_1", "property": "band gap under pressure", "method": {"name": "r²SCAN, from cells of slightly less and more volume with the shape and atoms relaxed, at 0 K", "program": "dft", "known_error": "In our tests of r²SCAN on nine mostly stiff crystals without moments, the gap's dE/d ln V was on average 1.0 eV from the measured one and its dE/dP 7 meV per GPa, though a soft crystal's error per GPa can be many times that."}, "notes": ["The remaining notes are on the crystal's structure and ground state.", "The gap in r²SCAN is typically 20 to 30% too narrow, by our tests."], "caution": "Some of these results are doubtful; see the notes after them.", "structure": {"cell": {"a": 4.064, "b": 15.467, "c": 6.993}, "sites": [["Ca", "4a", 0, 0.0326, 0], ["Ca", "4a", 0, 0.2041, 0.333], ["Zn", "4a", 0, 0.4054, 0.1513], ["P", "4a", 0, 0.1695, 0.7367], ["P", "4a", 0, 0.4379, 0.7944]], "relaxed_in": "r²SCAN", "starting_structure": "a calculated one, made by putting other elements into a structure from the Materials Project or the Crystallography Open Database and relaxing it with the learned potential PET-OMat"}, "values": {"gap_slope_with_pressure_meV_per_GPa": -25.0, "gap_slope_with_log_volume_eV": 1.43, "least_direct_gap_slope_with_log_volume_eV": 0.58, "hydrostatic_bulk_modulus_GPa": 57.4}, "ground_state": {"method": "r²SCAN", "program": "dft", "energy_above_hull_meV_per_atom": 0, "band_gap_eV": 1.3, "magnetic_order": "none"}, "notes_on_the_results": {"notes": ["With 2% less and more volume (steps of 0.02 in ln V), and the shape and atoms relaxed, the pressure changes by +1.19 and −1.10 GPa, which is a bulk modulus of 57.4 GPa. Each 1% of volume changes a by 0.22%, b by 0.30% and c by 0.48%.", "The r²SCAN gap changes by −30 meV when squeezed and by +27 meV when stretched, so dE/d ln V is 1.43 eV and dE/dP is −25.0 meV per GPa.", "The least direct gap changes by −13 meV when squeezed and by +10 meV when stretched, so its dE/d ln V is 0.58 eV and its dE/dP is −10.1 meV per GPa.", "A slope of under 1 eV in the volume is within the method's error, so even its sign is unsure."]}, "run_times": {"this_property": ["r²SCAN relaxation in a fixed cell, 6 runs (10 atoms, 162 k-points): from 9 s (2 steps) to 17 s (3 steps) on 16 vCPUs (AMD EPYC), summing to 77 s.", "r²SCAN single point with band energies, 3 runs (10 atoms, 48 k-points): from 17 s (bands at 28 k-points) to 22 s (bands at 50 k-points) on 4 vCPUs (AMD EPYC), summing to 60 s.", "Together these used 25 vCPU-minutes."]}}